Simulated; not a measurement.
{"formula": "SrFeSn(PO4)3", "space_group": "R-3", "property": "infrared spectrum", "method": {"name": "r²SCAN+U (U = 2.5 eV on Fe), from the harmonic vibrations at Γ and the Born charges, with those charges from Berry phases, and with the electronic permittivity in HSE06", "program": "dft", "known_error": "In our tests of r²SCAN on 200 measured infrared and Raman lines of 41 crystals, half of the frequencies were within 1.6% and nine in ten within 7%, soft ones worst, but no intensity was compared with a measurement; none of those tests was on a magnet."}, "notes": ["In our tests HSE06's electronic permittivity was 5% below the measured one in MnO, and 7 to 25% below PBEsol+U's in four oxides.", "By symmetry, the optical modes are 17Ag + 17Eg, seen in Raman spectra alone; and 18Au + 18Eu, seen in infrared spectra alone.", "Only a few kinds of bond are examined in naming a mode's motion, so it may also stretch others.", "The lines are at their harmonic, transverse frequencies. Stability away from Γ wasn't calculated. Intensities are areas, averaged over directions and for a mole of the formula as it's written. A relative one has the largest as 100, and is null where symmetry forbids the line. Brackets give the direction of the field that is absorbed. Only the main shares of the kinetic energy are given.", "The values leave out spin–orbit coupling.", "The remaining notes are on the crystal's structure and ground state.", "In our tests on oxides, the gap in r²SCAN with a U missed measured ones by 0.5 eV on average, and was about as often too wide as too narrow.", "r²SCAN+U can choose the wrong magnetic order, or give one to a crystal that really has none."], "caution": "The crystal's structure or ground state is in some doubt; see the notes after the results.", "structure": {"cell": {"a": 8.45, "c": 22.947}, "sites": [["Sr", "3a", 0, 0, 0], ["Sr", "3b", 0, 0, 0.5], ["Fe", "6c", 0, 0, 0.1513], ["Sn", "6c", 0, 0, 0.3516], ["P", "18f", 0.0024, 0.292, 0.7513], ["O", "18f", 0.0134, 0.2108, 0.6924], ["O", "18f", 0.0203, 0.829, 0.5885], ["O", "18f", 0.062, 0.8417, 0.1981], ["O", "18f", 0.0618, 0.8566, 0.9071]], "relaxed_in": "r²SCAN+U (U = 2.5 eV on Fe)", "starting_structure": "a calculated one from the Open Quantum Materials Database"}, "values": {"infrared_active_lines": 36, "strongest_line_cm-1": 1041, "its_intensity_km_per_mol": 2776, "total_intensity_km_per_mol": 15708, "highest_polar_longitudinal_frequency_cm-1": 1244, "lines": [{"frequency_cm-1": 40, "symmetry": "Eu (⊥ c)", "relative_intensity": 1, "raman_active": false, "kinetic_energy": "Sr 70%, O 22%"}, {"frequency_cm-1": 69, "symmetry": "Eu (⊥ c)", "relative_intensity": 3, "raman_active": false, "kinetic_energy": "Sr 86%"}, {"frequency_cm-1": 73, "symmetry": "Eg", "relative_intensity": null, "raman_active": true, "kinetic_energy": "O 80%", "motion": "turns PO₄ groups"}, {"frequency_cm-1": 95, "symmetry": "Au (∥ c)", "relative_intensity": 0, "raman_active": false, "kinetic_energy": "O 55%, Sr 28%"}, {"frequency_cm-1": 107, "symmetry": "Eu (⊥ c)", "relative_intensity": 0, "raman_active": false, "kinetic_energy": "O 65%, Sr 17%"}, {"frequency_cm-1": 133, "symmetry": "Ag", "relative_intensity": null, "raman_active": true, "kinetic_energy": "O 66%, Fe 16%, Sn 16%", "motion": "turns PO₄ groups"}, {"frequency_cm-1": 140, "symmetry": "Eg", "relative_intensity": null, "raman_active": true, "kinetic_energy": "Sn 41%, O 40%, P 15%"}, {"frequency_cm-1": 144, "symmetry": "Au (∥ c)", "relative_intensity": 2, "raman_active": false, "kinetic_energy": "Sr 55%, O 37%"}, {"frequency_cm-1": 147, "symmetry": "Ag", "relative_intensity": null, "raman_active": true, "kinetic_energy": "O 93%", "motion": "turns PO₄ groups"}, {"frequency_cm-1": 155, "symmetry": "Eg", "relative_intensity": null, "raman_active": true, "kinetic_energy": "O 69%, Fe 16%"}, {"frequency_cm-1": 161, "symmetry": "Ag", "relative_intensity": null, "raman_active": true, "kinetic_energy": "O 50%, Sn 34%, P 16%"}, {"frequency_cm-1": 165, "symmetry": "Eu (⊥ c)", "relative_intensity": 4, "raman_active": false, "kinetic_energy": "O 52%, Sn 20%, Fe 16%"}, {"frequency_cm-1": 170, "symmetry": "Au (∥ c)", "relative_intensity": 2, "raman_active": false, "kinetic_energy": "O 66%, P 17%", "motion": "shifts PO₄ groups"}, {"frequency_cm-1": 175, "symmetry": "Eg", "relative_intensity": null, "raman_active": true, "kinetic_energy": "O 58%, Fe 19%"}, {"frequency_cm-1": 181, "symmetry": "Au (∥ c)", "relative_intensity": 7, "raman_active": false, "kinetic_energy": "Sr 49%, O 42%"}, {"frequency_cm-1": 189, "symmetry": "Eu (⊥ c)", "relative_intensity": 2, "raman_active": false, "kinetic_energy": "O 74%"}, {"frequency_cm-1": 199, "symmetry": "Ag", "relative_intensity": null, "raman_active": true, "kinetic_energy": "O 53%, P 29%, Fe 18%", "motion": "shifts PO₄ groups"}, {"frequency_cm-1": 202, "symmetry": "Eg", "relative_intensity": null, "raman_active": true, "kinetic_energy": "O 83%"}, {"frequency_cm-1": 204, "symmetry": "Au (∥ c)", "relative_intensity": 0, "raman_active": false, "kinetic_energy": "O 88%", "motion": "turns PO₄ groups"}, {"frequency_cm-1": 216, "symmetry": "Ag", "relative_intensity": null, "raman_active": true, "kinetic_energy": "O 75%"}, {"frequency_cm-1": 229, "symmetry": "Eu (⊥ c)", "relative_intensity": 21, "raman_active": false, "kinetic_energy": "O 67%, Fe 23%"}, {"frequency_cm-1": 231, "symmetry": "Au (∥ c)", "relative_intensity": 4, "raman_active": false, "kinetic_energy": "O 51%, Sr 22%"}, {"frequency_cm-1": 242, "symmetry": "Ag", "relative_intensity": null, "raman_active": true, "kinetic_energy": "O 48%, Fe 31%"}, {"frequency_cm-1": 251, "symmetry": "Eu (⊥ c)", "relative_intensity": 5, "raman_active": false, "kinetic_energy": "O 75%"}, {"frequency_cm-1": 255, "symmetry": "Eg", "relative_intensity": null, "raman_active": true, "kinetic_energy": "O 76%"}, {"frequency_cm-1": 266, "symmetry": "Au (∥ c)", "relative_intensity": 0, "raman_active": false, "kinetic_energy": "O 65%, P 16%"}, {"frequency_cm-1": 295, "symmetry": "Eu (⊥ c)", "relative_intensity": 17, "raman_active": false, "kinetic_energy": "O 64%, Fe 19%"}, {"frequency_cm-1": 297, "symmetry": "Eg", "relative_intensity": null, "raman_active": true, "kinetic_energy": "O 52%, Fe 33%"}, {"frequency_cm-1": 297, "symmetry": "Ag", "relative_intensity": null, "raman_active": true, "kinetic_energy": "O 59%, Fe 22%"}, {"frequency_cm-1": 304, "symmetry": "Au (∥ c)", "relative_intensity": 3, "raman_active": false, "kinetic_energy": "Fe 45%, O 28%"}, {"frequency_cm-1": 328, "symmetry": "Eu (⊥ c)", "relative_intensity": 26, "raman_active": false, "kinetic_energy": "O 66%, Sn 19%"}, {"frequency_cm-1": 352, "symmetry": "Eg", "relative_intensity": null, "raman_active": true, "kinetic_energy": "O 68%, Sn 16%"}, {"frequency_cm-1": 359, "symmetry": "Au (∥ c)", "relative_intensity": 30, "raman_active": false, "kinetic_energy": "O 68%"}, {"frequency_cm-1": 370, "symmetry": "Ag", "relative_intensity": null, "raman_active": true, "kinetic_energy": "O 79%, P 21%"}, {"frequency_cm-1": 385, "symmetry": "Eu (⊥ c)", "relative_intensity": 6, "raman_active": false, "kinetic_energy": "O 95%", "motion": "bends PO₄ groups"}, {"frequency_cm-1": 406, "symmetry": "Eg", "relative_intensity": null, "raman_active": true, "kinetic_energy": "O 93%", "motion": "bends PO₄ groups"}, {"frequency_cm-1": 422, "symmetry": "Au (∥ c)", "relative_intensity": 0, "raman_active": false, "kinetic_energy": "O 95%", "motion": "bends PO₄ groups"}, {"frequency_cm-1": 424, "symmetry": "Ag", "relative_intensity": null, "raman_active": true, "kinetic_energy": "O 93%", "motion": "bends PO₄ groups"}, {"frequency_cm-1": 430, "symmetry": "Eu (⊥ c)", "relative_intensity": 0, "raman_active": false, "kinetic_energy": "O 98%", "motion": "bends PO₄ groups"}, {"frequency_cm-1": 451, "symmetry": "Eg", "relative_intensity": null, "raman_active": true, "kinetic_energy": "O 98%", "motion": "bends PO₄ groups"}, {"frequency_cm-1": 452, "symmetry": "Au (∥ c)", "relative_intensity": 0, "raman_active": false, "kinetic_energy": "O 90%", "motion": "bends PO₄ groups"}, {"frequency_cm-1": 461, "symmetry": "Ag", "relative_intensity": null, "raman_active": true, "kinetic_energy": "O 96%", "motion": "bends PO₄ groups"}, {"frequency_cm-1": 537, "symmetry": "Eu (⊥ c)", "relative_intensity": 5, "raman_active": false, "kinetic_energy": "O 65%, P 33%", "motion": "bends PO₄ groups"}, {"frequency_cm-1": 539, "symmetry": "Eg", "relative_intensity": null, "raman_active": true, "kinetic_energy": "O 67%, P 32%", "motion": "bends PO₄ groups"}, {"frequency_cm-1": 544, "symmetry": "Au (∥ c)", "relative_intensity": 1, "raman_active": false, "kinetic_energy": "O 60%, P 37%", "motion": "bends PO₄ groups"}, {"frequency_cm-1": 552, "symmetry": "Ag", "relative_intensity": null, "raman_active": true, "kinetic_energy": "O 65%, P 33%", "motion": "bends PO₄ groups"}, {"frequency_cm-1": 552, "symmetry": "Eu (⊥ c)", "relative_intensity": 7, "raman_active": false, "kinetic_energy": "O 64%, P 33%", "motion": "bends PO₄ groups"}, {"frequency_cm-1": 561, "symmetry": "Eg", "relative_intensity": null, "raman_active": true, "kinetic_energy": "O 68%, P 28%", "motion": "bends PO₄ groups"}, {"frequency_cm-1": 562, "symmetry": "Au (∥ c)", "relative_intensity": 0, "raman_active": false, "kinetic_energy": "O 63%, P 35%", "motion": "bends PO₄ groups"}, {"frequency_cm-1": 567, "symmetry": "Ag", "relative_intensity": null, "raman_active": true, "kinetic_energy": "O 64%, P 31%", "motion": "bends PO₄ groups"}, {"frequency_cm-1": 625, "symmetry": "Au (∥ c)", "relative_intensity": 15, "raman_active": false, "kinetic_energy": "O 62%, P 37%", "motion": "bends PO₄ groups"}, {"frequency_cm-1": 636, "symmetry": "Eg", "relative_intensity": null, "raman_active": true, "kinetic_energy": "O 64%, P 33%", "motion": "bends PO₄ groups"}, {"frequency_cm-1": 648, "symmetry": "Eu (⊥ c)", "relative_intensity": 5, "raman_active": false, "kinetic_energy": "O 65%, P 31%", "motion": "bends PO₄ groups"}, {"frequency_cm-1": 671, "symmetry": "Ag", "relative_intensity": null, "raman_active": true, "kinetic_energy": "O 70%, P 25%", "motion": "bends PO₄ groups"}, {"frequency_cm-1": 966, "symmetry": "Eu (⊥ c)", "relative_intensity": 79, "raman_active": false, "kinetic_energy": "O 68%, P 32%", "motion": "stretches P–O antisymmetrically"}, {"frequency_cm-1": 968, "symmetry": "Eg", "relative_intensity": null, "raman_active": true, "kinetic_energy": "O 67%, P 33%", "motion": "stretches P–O antisymmetrically"}, {"frequency_cm-1": 1024, "symmetry": "Eu (⊥ c)", "relative_intensity": 52, "raman_active": false, "kinetic_energy": "O 73%, P 27%", "motion": "stretches P–O"}, {"frequency_cm-1": 1032, "symmetry": "Au (∥ c)", "relative_intensity": 18, "raman_active": false, "kinetic_energy": "O 89%", "motion": "stretches P–O"}, {"frequency_cm-1": 1033, "symmetry": "Eg", "relative_intensity": null, "raman_active": true, "kinetic_energy": "O 86%", "motion": "stretches P–O"}, {"frequency_cm-1": 1035, "symmetry": "Ag", "relative_intensity": null, "raman_active": true, "kinetic_energy": "O 72%, P 28%", "motion": "stretches P–O antisymmetrically"}, {"frequency_cm-1": 1041, "symmetry": "Eu (⊥ c)", "relative_intensity": 100, "raman_active": false, "kinetic_energy": "O 85%, P 15%", "motion": "stretches P–O"}, {"frequency_cm-1": 1044, "symmetry": "Eg", "relative_intensity": null, "raman_active": true, "kinetic_energy": "O 70%, P 29%", "motion": "stretches P–O antisymmetrically"}, {"frequency_cm-1": 1046, "symmetry": "Au (∥ c)", "relative_intensity": 63, "raman_active": false, "kinetic_energy": "O 72%, P 28%", "motion": "stretches P–O antisymmetrically"}, {"frequency_cm-1": 1051, "symmetry": "Ag", "relative_intensity": null, "raman_active": true, "kinetic_energy": "O 93%", "motion": "stretches P–O"}, {"frequency_cm-1": 1081, "symmetry": "Eg", "relative_intensity": null, "raman_active": true, "kinetic_energy": "O 61%, P 39%", "motion": "stretches P–O antisymmetrically"}, {"frequency_cm-1": 1094, "symmetry": "Eu (⊥ c)", "relative_intensity": 48, "raman_active": false, "kinetic_energy": "O 59%, P 41%", "motion": "stretches P–O antisymmetrically"}, {"frequency_cm-1": 1103, "symmetry": "Ag", "relative_intensity": null, "raman_active": true, "kinetic_energy": "O 60%, P 39%", "motion": "stretches P–O antisymmetrically"}, {"frequency_cm-1": 1152, "symmetry": "Au (∥ c)", "relative_intensity": 22, "raman_active": false, "kinetic_energy": "O 70%, P 30%", "motion": "stretches P–O antisymmetrically"}, {"frequency_cm-1": 1188, "symmetry": "Ag", "relative_intensity": null, "raman_active": true, "kinetic_energy": "O 64%, P 36%", "motion": "stretches P–O antisymmetrically"}, {"frequency_cm-1": 1205, "symmetry": "Au (∥ c)", "relative_intensity": 16, "raman_active": false, "kinetic_energy": "O 62%, P 38%", "motion": "stretches P–O antisymmetrically"}]}, "ground_state": {"method": "r²SCAN+U", "program": "dft", "energy_above_hull_meV_per_atom": 6, "magnetic_order": "antiferromagnetic"}, "notes_on_the_results": {"notes": ["The Born charges, as means over directions and each element's atoms, are 2.61 for Sr, 3.92 for Fe, 4.48 for Sn, 3.89 for P and −1.89 for O. A line's dipole needn't follow from the mean Born charges, since their principal values run from −3.25 to −1.06 for O.", "The remaining notes are on the crystal's structure and ground state.", "Started from a learned potential's guess instead, DFT relaxes the crystal into another form, with space group R-3 and 13.02 Å³ per atom, which is 3 meV per atom lower."]}, "run_times": {"this_property": ["r²SCAN+U finite-difference Γ-point phonons with their ground state (36 atoms, 25 k-points, spin-polarised): 18 min on 16 vCPUs (AMD EPYC).", "r²SCAN+U single point with Berry-phase polarisation, 37 runs (36 atoms, 3×3×3 k-mesh, spin-polarised): 17 to 34 s each on 16 vCPUs (AMD EPYC), summing to 16 min.", "HSE06 single point (36 atoms, 9 k-points, spin-polarised): 49 s on 16 vCPUs (AMD EPYC).", "HSE06 DFPT permittivity and Born charges with their ground state (36 atoms, 9 k-points, further k-points of its own for the field's response, spin-polarised): 5.0 min on 32 vCPUs (AMD EPYC).", "Together these used 12 vCPU-hours."]}}